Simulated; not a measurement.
{"formula": "SrRu2Si2", "space_group": "I4/mmm", "property": "relaxed structure and formation energy", "method": {"name": "r²SCAN", "program": "dft", "known_error": "On alloys and other crystals with few anions or none in our tests, it missed measured formation enthalpies by 0.05 eV per atom and volumes by 1.5% on average. Its competing phases and elements may have used any of our builds. Put on one zero, their energies agreed within 0.13 meV per atom in nine of ten, but about one magnetic run in fifty ended in another state."}, "notes": ["A learned potential took the relaxation's first steps, and DFT finished it. No distortion of lower symmetry was looked for, except any that an order of spins or orbitals brings, so the crystal may be unstable against one.", "The hull is built from a list of measured and predicted phases of these elements, in the same method. Most of those were relaxed by a learned potential and then loosely by DFT, which in a few left the potential's cell as it was.", "In our tests the cohesive energies of 22 transition metals missed by 0.4 eV per atom on average, and a compound carries its elements' errors in proportion.", "The states at the Fermi level are averaged over about 0.1 eV.", "The formation energy is relative to fcc Sr (ferromagnetic in r²SCAN, unlike the real metal; the moments lower that metal by about 8 meV per Sr atom), hcp Ru and diamond Si."], "structure": {"cell": {"a": 4.245, "c": 10.181}, "sites": [["Sr", "2a", 0, 0, 0], ["Ru", "4d", 0, 0.5, 0.25], ["Si", "4e", 0, 0, 0.3514]], "relaxed_in": "r²SCAN", "before_relaxation": {"source": "a calculated one, made by putting other elements into a structure from the Materials Project or the Crystallography Open Database and relaxing it with the learned potential PET-OMat", "space_group": "I4/mmm", "cell": {"a": 4.269, "c": 10.154}, "sites": [["Sr", "2a", 0, 0, 0], ["Ru", "4d", 0, 0.5, 0.25], ["Si", "4e", 0, 0, 0.3543]]}}, "values": {"formation_energy_eV_per_atom": -0.736, "energy_above_hull_meV_per_atom": 23, "cohesive_energy_eV_per_atom": 5.48, "band_gap_eV": 0.0, "states_at_fermi_level_per_eV_per_atom": 0.36, "unenhanced_sommerfeld_coefficient_mJ_per_K2_per_mol_of_atoms": 0.85, "density_g_per_cm3": 6.26, "volume_Å3_per_atom": 18.35, "magnetic_order": "none", "dimensions_of_bonding": 3, "is_polar": false, "nearest_neighbours_Å": {"Ru–Si": 2.36, "Sr–Ru": 3.31}, "neighbours": {"Sr": "8 Ru at 3.31 Å and 10 Si (8 at 3.36 and 2 at 3.58 Å)", "Ru": "4 Si at 2.36 Å, 4 Ru at 3.00 Å and 4 Sr at 3.31 Å", "Si": "4 Ru at 2.36 Å, 1 Si at 3.02 Å and 5 Sr (4 at 3.36 and 1 at 3.58 Å)"}, "lowest_mixture_of_other_formulas": [{"formula": "SrRuSi", "space_group": "P4/nmm", "share_of_atoms": 0.6, "formation_energy_eV_per_atom": -0.65, "structure_is_from": "OQMD"}, {"formula": "RuSi", "space_group": "P2_13", "share_of_atoms": 0.4, "formation_energy_eV_per_atom": -0.66, "structure_is_from": "the Materials Project"}], "energy_above_that_mixture_meV_per_atom": -83}, "notes_on_the_results": {"notes": ["The crystal lies 23 meV per atom above another structure of this formula, one from Alexandria in space group Fddd. That structure has a formation energy of −0.759 eV per atom and 19.3 Å³ per atom, and is listed with 10 atoms in its primitive cell. On its own mesh of k-points, that structure's gap is zero in r²SCAN.", "The relaxed crystal is itself among the listed phases, one built by analogy with a form of SrRu₂Ge₂.", "No lower state came from starting with parallel spins."]}, "run_times": {"relaxation_and_ground_state": ["The learned potential PET-MAD, first guess at the structure, which DFT may not use (5 atoms): 13 s on 4 vCPUs (AMD EPYC).", "r²SCAN single point, 5 runs (5 atoms): from 5 s (400 k-points, light settings) to 9 s (128 k-points, spin-polarised) on 4 vCPUs, summing to 35 s.", "r²SCAN relaxation (5 atoms, 400 k-points, 6 steps): 11 s on 4 vCPUs (AMD EPYC).", "r²SCAN single point with band energies (5 atoms, 512 k-points, bands at 210 k-points): 13 s on 4 vCPUs (AMD EPYC).", "Together these used 4.8 vCPU-minutes."]}}